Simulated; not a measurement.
{"formula": "Ba2CuGa7", "space_group": "P4mm", "property": "orbital make-up of the electronic states", "method": {"name": "r²SCAN, with Löwdin's projections of the states", "program": "our DFT code", "known_error": "In our tests on 61 crystals, our DFT code and VASP agreed within 0.05 eV on a centre and 1 point on a share nine times in ten, but another choice of orbitals often changes a share by 10 to 60% of itself, and typically moves a centre by 0.1 eV, or by 0.3 for an early metal's d and 0.7 for a metal's p."}, "notes": ["Our DFT code projects the states on free atoms' orbitals, made orthogonal by Löwdin's method, and our own script averages over energy, so counts and shares are approximate.", "A shell's centre is the mean energy of the middle 80% of its filled states, over all its element's atoms, and its marks are the means around their 10% and 90% points. Its count includes its share of the bonds, so a formally empty shell has one too.", "Energies are from the Fermi level, and states are counted down to −12 eV, or −17 for Ba 5p, Ga 4s and Ga 4p. A shell may have gaps between its marks, so its centre is a mean and needn't be a level. Weight in a distant band can pull a mark far out, and the centre too.", "Densities of states are of both spins, and are converged to about 5%, except beside narrow peaks and in dips. Those at the Fermi level are averaged over about 0.1 eV, so beside a steep edge they take in its tail.", "The rest of the states lies in shells that aren't named, such as most elements' outer s, or in no orbital, as between the atoms. Most metals' empty p shells aren't projected on, so their neighbours' counts and shares take in part of that weight.", "The empty d shell of Ba is projected on for the shares, and not for the counts.", "The d shell of Ba is wide enough to take in part of the neighbours' states, so its weight at the Fermi level can be too high.", "These states are calculated without spin–orbit coupling, which would split Ba 5p."], "values": {"filled_shells": {"Ba 5p": {"electrons_per_atom": 5.9, "centre_eV": -13.36, "lower_mark_eV": -13.6, "upper_mark_eV": -11.8}, "Cu 3d": {"electrons_per_atom": 9.7, "centre_eV": -3.02, "lower_mark_eV": -3.5, "upper_mark_eV": -2.4}, "Ga 4s": {"electrons_per_atom": 1.2, "centre_eV": -6.03, "lower_mark_eV": -9.2, "upper_mark_eV": -2.0}, "Ga 4p": {"electrons_per_atom": 2.3, "centre_eV": -2.96, "lower_mark_eV": -8.6, "upper_mark_eV": -0.5}}, "states_at_the_fermi_level_per_eV_per_atom": 0.3, "mean_states_per_eV_per_atom_in_ranges_from_the_fermi_level": {"−1.5 to 0 eV": 0.48, "−0.3 to 0 eV": 0.37, "0 to 0.3 eV": 0.33, "0 to 1.5 eV": 0.27}, "shares_at_the_fermi_level_percent": {"Ga 4p": 61, "Ba 5d": 21, "Ga 4s": 10, "Cu 3d": 4, "the rest": 5}, "states_at_the_fermi_level_per_eV_per_atom_of_its_element": {"Ba 5d": 0.31, "Cu 3d": 0.11, "Ga 4s": 0.043, "Ga 4p": 0.26}}, "structure": {"cell": {"a": 4.469, "c": 10.907}, "sites": [["Ba", "1a", 0, 0, 0], ["Ba", "1b", 0.5, 0.5, 0.4984], ["Cu", "1a", 0, 0, 0.3683], ["Ga", "1a", 0, 0, 0.6068], ["Ga", "1b", 0.5, 0.5, 0.1197], ["Ga", "1b", 0.5, 0.5, 0.8771], ["Ga", "2c", 0.5, 0, 0.2565], ["Ga", "2c", 0.5, 0, 0.7462]], "relaxed_in": "r²SCAN", "starting_structure": "a calculated one, made by putting other elements into a structure from the Materials Project or the Crystallography Open Database and relaxing it with the learned potential PET-OMat"}, "ground_state": {"method": "r²SCAN", "program": "our DFT code", "energy_above_hull_meV_per_atom": 23, "magnetic_order": "none"}, "notes_on_the_results": {"notes": ["Within 1.5 eV of the Fermi level the density of states, per eV and atom and averaged over about 0.1 eV, is highest (0.60) at −1.45 eV. Within 1.5 eV of the Fermi level it is lowest (0.16) at +0.65 eV."]}, "run_times": {"this_property": ["Our DFT code, r²SCAN single point with density of states, 2 runs (10 atoms, 256 k-points, 1,350-point k-mesh for the density of states): 32 to 34 s each on 16 vCPUs (AMD EPYC).", "Of these, the runs added for the analysis of the shells (methods run: r²SCAN) used 8.5 vCPU-minutes.", "Of these, the runs added for the analysis of the Fermi level (methods run: r²SCAN) used 9.1 vCPU-minutes.", "A calculation may also rest on runs that weren't added for it."]}}